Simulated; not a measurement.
{"formula": "HgZn2Te3", "space_group": "Cc", "property": "point defect", "of": {"defect": "Hg vacancy"}, "method": {"name": "r²SCAN+rVV10 supercell at one k-point, searched from several starting structures in PBEsol, corrected for its size, and set against HSE06's band edges", "program": "VASP 6.6.1, with our DFT code for the band edges and the permittivity, and pydefect 0.10.1 for the correction"}, "notes": ["Charges from +2 to −2 were calculated, in a supercell of 48 atoms whose images lie 11.6 Å apart. There, at one mean-value k-point, away from Γ, VASP relaxed 22 defect structures with PBEsol, and then, with r²SCAN+rVV10, the best at each charge that the defect held. A relaxation stops, often at its first step in the second functional, once it is predicted to gain under 4 meV more in the first or 8 meV in the second, and that gain is counted. One that runs out of steps may have up to 50 meV left. The size correction (after Kumagai and Oba) uses a static permittivity of 13.3 to 13.6 by axis.", "At a charge of 0 or above, the vacancy's holes can bond the anions around it in many ways. So further starting structures brought those anions together, or moved one towards the empty site. The most promising new structures, if any, were also relaxed in r²SCAN+rVV10, and count where it finds them clearly lower. A still lower one isn't ruled out.", "Only the nearest neighbours are listed, so longer bonds may be left out.", "The remaining notes are on the crystal's structure and ground state.", "Without spin–orbit coupling, a narrow gap in r²SCAN+rVV10 of a compound of Sb, Te, Hg or Tl can be too wide as well as too narrow.", "With spin–orbit coupling a gap in r²SCAN+rVV10 is usually too narrow, so it needn't be nearer the real one than the gap without."], "caution": "Some of these results are doubtful; see the notes after them.", "values": {"host_band_gap_eV": 1.44, "stable_charges": [0, -1, -2], "transition_levels": [{"charges": "0/-1", "above_valence_band_eV": 0.03, "below_conduction_band_eV": 1.41, "kind": "shallow acceptor"}, {"charges": "-1/-2", "above_valence_band_eV": 0.11, "below_conduction_band_eV": 1.33, "kind": "shallow acceptor"}], "formation_energy_with_fermi_level_at_valence_band_top_eV": {"+2": 2.15, "0": 1.96, "-1": 1.99, "-2": 2.1}, "formation_energy_with_fermi_level_in_mid_gap_eV": 0.66, "growth_for_these_energies": {"favours_the_defect": "most", "chemical_potentials_from_elements_at_0_K_eV": {"Hg": -0.32}, "in_equilibrium_with": ["elemental Te", "solid HgTe from the Materials Project"]}, "opposite_growth": {"chemical_potentials_from_elements_at_0_K_eV": {"Hg": 0.0}, "in_equilibrium_with": ["elemental Hg"], "adds_to_formation_energy_eV": 0.32}}, "structure": {"cell": {"a": 7.609, "b": 13.22, "c": 7.603, "beta": 109.23}, "sites": [["Hg", "4a", 0, 0.0868, 0], ["Zn", "4a", 0.0021, 0.2538, 0.5027], ["Zn", "4a", 0.0018, 0.417, 0.0013], ["Te", "4a", 0.1088, 0.418, 0.3689], ["Te", "4a", 0.1344, 0.2604, 0.871], ["Te", "4a", 0.1372, 0.0925, 0.3911]], "relaxed_in": "r²SCAN+rVV10", "starting_structure": "a calculated one from the Alexandria database"}, "ground_state": {"method": "r²SCAN+rVV10", "program": "our DFT code", "energy_above_hull_meV_per_atom": 4, "magnetic_order": "none"}, "notes_on_the_results": {"notes": ["Aligned by the mean electrostatic potential, HSE06's valence-band top lies 0.23 eV below r²SCAN+rVV10's, and its conduction-band bottom 0.24 eV above r²SCAN+rVV10's, whose gap is 0.97 eV with the supercell's settings. These values leave out spin–orbit coupling, which narrows the ground state's gap by 0.26 eV. Unless it is said below, a deep level stays put while those edges move, so its depth changes by that edge's shift.", "The level (0/−1) is shallow: no deeper state of its hole was found by a search that began in PBEsol, and a hydrogen-like model with a calculated band mass of 0.38 free-electron masses binds it by roughly 0.029 eV. The level (−1/−2) is shallow: no deeper state of its hole was found by a search that began in PBEsol, and a hydrogen-like model with a calculated band mass of 0.38 free-electron masses binds it by roughly 0.11 eV. No positive state was found to be stable in the gap (though the crossing (+2/−2) lies only 0.01 eV inside the valence band).", "At a charge of −2, its 4 nearest Te (at first 2.81 Å away) move about 0.3 Å inwards.", "At a charge of +2 it or the atoms near it can rearrange, but the best such structure that was found misses being stable by 0.19 eV where it comes nearest: one Te atom nearby moves 3.4 Å, into the empty site, and then has 3 Te at 2.90 to 2.97 Å.", "These energies put the crystal 4 meV per atom above its competing phases of other formulas, which is within the functional's error, so it is taken as level with them, which narrows the chemical potentials' range or fixes them.", "With the Fermi level at the valence-band top, the formation energy is 2.37 eV at a charge of +1. By these runs that charge is never stable, and in a larger cell the defect may not keep it.", "With the Fermi level less than 0.39 eV below the conduction-band bottom its energy is below zero, so it would form until it had pushed the Fermi level back."], "on_the_method": {"known_error": "This sort of defect wasn't checked systematically, but donors' levels deeper than 0.1 eV were 0.4 eV from measured ones on average, and anion vacancies' 0.6 eV; formation energies were 0.5 eV off for Schottky and Frenkel pairs, nearly all in halides, and a like calculation of neutral oxygen vacancies was 0.8 eV off."}}, "run_times": {"this_property": ["Our DFT code, r²SCAN single point, 2 runs (12 atoms): 9 s (3×3×3 k-mesh) and 48 s (5×5×5 k-mesh) on 4 vCPUs.", "Our DFT code, r²SCAN single point with band energies (12 atoms, 4×4×4 k-mesh, bands at 94 k-points): 43 s on 4 vCPUs (Intel Xeon 6975P-C).", "Our DFT code, r²SCAN single point with band energies (12 atoms, 4×4×4 k-mesh, bands at 5 k-points): 3 s on one H100 GPU.", "Our DFT code, HSE06 single point (12 atoms, 36 k-points): 3.5 min on 16 vCPUs (Intel Xeon).", "Our DFT code, r²SCAN single point with band energies (12 atoms, 4×4×4 k-mesh, bands at 4 k-points): 14 s on 4 vCPUs (AMD EPYC 9R45).", "Our DFT code, r²SCAN DFPT Γ-point phonons, permittivity and Born charges with their ground state (12 atoms, 4×4×4 k-mesh, further k-points of its own for the field's response): 18 min on 4 vCPUs (Intel Xeon 6975P-C).", "pydefect, finite-size charge corrections, 14 runs: 2 to 3 s each on 4 vCPUs, summing to 31 s.", "Its runs, timed or not, include those on the perfect crystal, and any on an element, but not those behind its hull of competing phases."]}}